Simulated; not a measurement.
{"formula": "Ca3GeO", "space_group": "Pm-3m", "property": "Seebeck coefficient against doping and temperature", "of": {"carriers": "electrons"}, "method": {"name": "Boltzmann equation at a constant relaxation time, on HSE06's bands with spin–orbit coupling, as our own script fitted them to its levels and r²SCAN's", "program": "The DFT code and BoltzTraP2 26.3.1", "known_error": "In our tests on 16 doped crystals with gaps under 1 eV in r²SCAN, it missed 66 measured coefficients by 20 μV/K in the median, and nine in ten by under 70."}, "notes": ["BoltzTraP2 interpolated the bands from 88 k-points that symmetry leaves distinct, and misses further points near the edges by about 1 meV.", "Each mass is that of one parabolic band with as many electrons and the same conductivity or Seebeck coefficient. Those are of the electrons alone, and count the undoped crystal's own among them.", "While one sign of carrier conducts, the coefficient depends on how the relaxation time changes with energy, and not on its length. The second set of values has scattering in proportion to the density of states, which in doped crystals missed measurements by more, nearly always falling short, and sometimes had the wrong sign.", "The highest power factor is sought among the dopings of 10¹⁷ to 10²¹ per cm³ that give the coefficient the carriers' own sign, and leave the Fermi level within 0.5 eV of the gap.", "Doping only moves the Fermi level in the static crystal's bands, which is crude at 10²¹ per cm³. Phonon drag and polarons are left out, and whether the crystal can be so doped or so heated isn't calculated.", "The remaining notes are on the crystal's structure and ground state.", "A measured crystal that otherwise matches it is reported with a distortion to a lower symmetry, which the calculated one lacks."], "caution": "Some of these results are doubtful; see the notes after them.", "values": {"net_doping_per_cm3": [1e+18, 1e+19, 1e+20, 1e+21], "seebeck_coefficient_microvolt_per_K": {"300 K": [-340, -160, -54, null], "600 K": [-404, -253, -104, null], "900 K": [-80, -288, -149, null]}, "seebeck_coefficient_with_scattering_by_density_of_states_microvolt_per_K": {"300 K": [-279, -101, -14, null], "600 K": [-324, -180, -40, null], "900 K": [-30, -206, -73, null]}, "conductivity_over_relaxation_time_1e18_per_ohm_m_s": {"300 K": [0.2, 1.8, 12, null], "600 K": [0.16, 1.5, 11, null], "900 K": [0.45, 1.3, 10, null]}, "undoped_seebeck_coefficient_microvolt_per_K": {"300 K": -9, "600 K": 14, "900 K": 31}, "undoped_seebeck_coefficient_with_scattering_by_density_of_states_microvolt_per_K": {"300 K": 160, "600 K": 81, "900 K": 53}, "undoped_conductivity_over_relaxation_time_1e18_per_ohm_m_s": {"300 K": 0.0003, "600 K": 0.058, "900 K": 0.44}, "undoped_carriers_of_each_sign_per_cm3": {"300 K": 740000000000000.0, "600 K": 1.8e+17, "900 K": 1.7e+18}, "fermi_level_above_the_conduction_band_bottom_eV": {"300 K": [-0.04, 0.04, 0.19, null], "600 K": [-0.14, -0.01, 0.17, null], "900 K": [-0.21, -0.09, 0.14, null]}, "conductivity_mass_in_electron_masses": {"300 K": [0.14, 0.16, 0.24, null], "600 K": [0.18, 0.19, 0.26, null], "900 K": [0.23, 0.23, 0.28, null]}, "seebeck_mass_in_electron_masses": {"300 K": [0.3, 0.31, 0.39, null], "600 K": [0.34, 0.35, 0.41, null], "900 K": [0.38, 0.39, 0.44, null]}, "highest_power_factor_over_relaxation_time_1e10_W_per_m_K2_s": {"300 K": 4.7, "600 K": 12, "900 K": 22}, "doping_at_that_power_factor_per_cm3": {"300 K": 1e+19, "600 K": 5e+19, "900 K": 1e+20}, "seebeck_coefficient_at_that_power_factor_microvolt_per_K": {"300 K": -142, "600 K": -138, "900 K": -134}, "gap_of_these_bands_eV": 0.44}, "structure": {"cell": {"a": 4.704}, "sites": [["Ca", "3c", 0, 0.5, 0.5], ["Ge", "1a", 0, 0, 0], ["O", "1b", 0.5, 0.5, 0.5]], "relaxed_in": "r²SCAN", "starting_structure": "a calculated one from the Materials Project"}, "ground_state": {"method": "r²SCAN", "program": "dft", "energy_above_hull_meV_per_atom": 0, "magnetic_order": "none"}, "notes_on_the_results": {"notes": ["The bands are r²SCAN's, corrected by a fit to HSE06's own levels at 41 k-points. Near the edges the fit misses a point that is left out of it by about 3 meV, on average.", "The bands have a gap of 0.44 eV, against a gap of 0.19 eV in r²SCAN with spin–orbit coupling.", "Within 0.3 eV of their bottom, the conduction bands have minima at Γ (one valley, shared by 2 bands).", "The undoped crystal's own electrons and holes change the coefficient by 10 μV/K or more up to 10¹⁸ per cm³ at 600 K and up to 10¹⁹ at 900 K, and the second set's often at heavier doping and lower temperature too. Those values hang on the gap, and on giving electrons and holes the same relaxation time.", "The undoped values hang on the gap, and the coefficient above all on the assumption that electrons and holes have the same relaxation time. At 300 K the two sets disagree even in its sign, so the bands alone don't settle it. At 300 K they hold only for a perfect crystal, since a real one's defects can outnumber so few carriers.", "A null Seebeck coefficient at one doping is where the Fermi level would lie over 0.5 eV beyond the gap, which wasn't calculated.", "The remaining notes are on the crystal's structure and ground state.", "In r²SCAN, a gap as narrow as this crystal's is often half the real one, or less."]}, "run_times": {"this_property": ["r²SCAN+SOC single point with band energies, 6 runs (5 atoms, 256 k-points): from 11 s (bands at 17 k-points) to 29 s (bands at 28 k-points) on 4 vCPUs, summing to 2.0 min.", "Gaussian-process model of a hybrid's correction to the bands, 3 runs: 2 s each on 4 vCPUs (Intel Xeon), summing to 6 s.", "HSE06+SOC single point with band energies, 2 runs (5 atoms, 5×5×5 k-mesh, light settings): 3.1 min (bands at 13 k-points) and 3.8 min (bands at 18 k-points) on 16 vCPUs (AMD EPYC).", "BoltzTraP2, band interpolation and Boltzmann transport (5 atoms, 8 bands, 88 irreducible k-points): 9 s on 4 vCPUs (Intel Xeon).", "BoltzTraP2, band interpolation and search for valleys (5 atoms, 8 bands, 88 irreducible k-points): 11 s on 4 vCPUs (Intel Xeon).", "Together these used 2.0 vCPU-hours."]}}